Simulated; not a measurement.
{"material": "amorphous SiO₂/largely crystalline HfO₂ with an oxide layer of 75% Be and 25% Sc", "family": "dipole layers between amorphous silica and largely crystalline hafnia", "design": {"dopant": "Sc", "codopant": "Be", "share": 75}, "added_cations_1e14_per_cm2": {"Be": 5.44, "Sc": 1.81}, "method": "Learned potentials made this structure. NEP89 quenched the two films, and PET-MAD relaxed them, and then, with every mass set to 25 u, melted the middle of the stack at 5000 K, held it at 3200 K for 4.5 ps, cooled it to 1400 K in 9 ps and then to 100 K, and relaxed it. r²SCAN at 500 eV (PAW, Γ point, dipole correction) then relaxed it for up to 12 steps, towards 0.12 eV/Å. Atoms tagged 0 stayed where the potentials put them, and those tagged 2 moved as one body. The undoped stacks' and crystalline oxides' values were calculated beforehand in the DFT code, with the same PAW files. A threshold shift is the vacuum step of a blank, which is the same stack with a layer of HfO₂, less this stack's.", "check_against_measurements": "This method missed its check: for six elements, differences between mean shifts were 0.32 V off, where 0.25 was allowed and predicting no change gives 0.44. That supports a large change's direction, and not its size. The other quantities are unchecked. No measured shift was compared for Be. Measured with Sc alone, in other stacks: −0.05 V for a whole film of its oxide, with fixed charge taken out (Adachi et al., ECS Transactions 11(4), 157, 2007).", "limits": "There is no silicon channel, gate metal or fixed charge, and the layer was put at the interface by hand. The potentials have no explicit long-range electrostatics. PET-MAD's energies favour large dipoles more than r²SCAN's do, so it probably exaggerates differences between layers. The slab's free faces can set its gap. The melt's height is fixed by an assumed volume for each oxide, which the added thickness mostly repeats.", "note": "This is one small glass. Its step scatters from glass to glass by 0.6 to 1.2 V, depending on the layer, so only the mean of many is a prediction. A state's shares are as the DFT code divides it among the atoms, and another division would give other shares.", "zero_of_the_shifts": "The blank only adds HfO₂ to HfO₂, which should shift nothing, yet its vacuum step lies 0.26 ± 0.05 V from that of the stack with no layer, for an unknown cause. So the zero of these shifts is unsure by about that much, and those from the blank were mostly more negative than the measured ones.", "threshold_shift_of_all_cells_V": {"mean": 0.051, "standard_error": 0.065, "cells": 128, "mean_from_the_stack_with_no_layer": 0.316}, "r2SCAN": {"vacuum_step_hafnia_less_silica_eV": -1.175, "slab_gap_eV": 4.198, "highest_filled_state_shares": {"O": 0.96, "Si": 0.0, "Hf": 0.04, "Be": 0.0, "Sc": 0.0}, "lowest_empty_state_shares": {"O": 0.33, "Si": 0.0, "Hf": 0.43, "Be": 0.01, "Sc": 0.23}, "threshold_shift_V": -0.527, "largest_force_left_eV_per_angstrom": 0.112, "dopants": {"Be": {"effective_coordination_number": 3.14, "oxygen_bond_angstrom": 1.575, "share_of_its_oxygens_on_Si": 0.39, "share_of_its_oxygens_on_Hf": 0.67}, "Sc": {"effective_coordination_number": 4.62, "oxygen_bond_angstrom": 2.062, "share_of_its_oxygens_on_Si": 0.2, "share_of_its_oxygens_on_Hf": 0.9}}, "Si_O_Si_bridges": 42, "oxygens_on_one_Si": 12, "O_O_bonds": 0}, "structure_from_the_learned_potentials": {"cell_angstrom": [10.5, 10.5, 28.0], "elements": "O O O O O Si Si Si Si O Si Si O O O O O O O O Si Si O O Si Si O O O O Si O O Si Si O O Si O O Si Si Si Si O Si O O O O O O Si Si O O O Si O O O O O Si O O O O O Si O O Hf O Hf Hf Hf Hf O O O O O O O O O O O Hf O O O O O O O O O O O O O O Hf Hf Hf O O O O O Hf Hf Hf O O O O O Hf Hf Hf Hf Hf Hf O Hf O Hf Hf O O O O O Hf Hf O O Hf O O O Be O O Be Sc O O Sc Be O O Be O O O Be Be", "tags": "01101001111001001110010101100011110000111111101110000111000000000011100122111121112121122122212112121221121221212121121212212222112211112122211211111111111111111", "positions_angstrom": [[1.5, 6.109, 8.744], [2.266, 2.492, 12.316], [1.434, 0.002, 11.762], [9.453, 1.032, 5.417], [1.741, 8.277, 12.386], [4.208, 8.184, 6.422], [9.647, 2.476, 6.212], [8.636, 8.524, 11.743], [1.982, 9.102, 10.983], [3.471, 9.426, 10.486], [8.498, 4.11, 9.37], [3.072, 6.487, 8.61], [7.533, 4.379, 8.113], [8.124, 2.704, 10.074], [8.498, 3.562, 5.798], [2.8, 2.696, 7.736], [10.085, 4.261, 8.965], [10.352, 6.52, 10.378], [3.444, 9.426, 15.868], [9.347, 2.106, 7.775], [7.524, 4.675, 6.526], [8.895, 1.624, 10.981], [7.769, 8.031, 7.855], [2.025, 1.583, 9.887], [6.704, 9.218, 7.885], [10.216, 7.769, 9.334], [8.454, 7.093, 12.596], [3.265, 4.152, 5.651], [8.193, 6.123, 6.142], [9.105, 8.671, 5.615], [0.58, 5.25, 9.744], [3.693, 4.682, 12.053], [9.286, 0.479, 9.896], [6.653, 0.167, 12.412], [9.963, 10.041, 5.928], [0.976, 9.902, 5.409], [5.645, 8.907, 6.7], [2.952, 1.328, 8.6], [5.47, 0.427, 11.305], [1.361, 4.448, 10.881], [4.235, 6.17, 11.533], [4.359, 10.012, 17.118], [1.36, 1.572, 11.344], [2.202, 4.109, 12.188], [8.906, 8.401, 10.123], [2.338, 2.895, 6.179], [7.164, 9.16, 12.052], [3.462, 6.627, 10.176], [8.257, 5.168, 10.517], [3.351, 7.867, 7.775], [0.69, 3.065, 6.047], [9.98, 10.101, 7.55], [4.397, 5.188, 6.29], [4.85, 10.171, 10.024], [5.866, 9.154, 9.293], [8.937, 7.001, 18.404], [5.934, 4.643, 6.086], [2.359, 10.478, 6.024], [3.961, 5.355, 7.858], [3.424, 9.337, 5.602], [2.252, 0.192, 7.656], [2.692, 1.472, 5.429], [4.458, 0.77, 8.864], [8.807, 7.499, 6.748], [10.143, 7.243, 7.612], [4.354, 6.725, 5.675], [1.03, 8.708, 9.727], [10.347, 2.111, 11.528], [5.745, 5.928, 11.132], [9.003, 0.622, 8.332], [7.481, 0.161, 7.902], [4.032, 7.185, 12.727], [4.016, 5.052, 22.163], [5.166, 3.301, 22.587], [10.472, 8.467, 18.492], [2.027, 0.509, 15.826], [0.553, 5.714, 15.046], [7.273, 5.411, 12.161], [10.416, 3.311, 22.591], [6.622, 6.017, 14.125], [4.702, 8.564, 17.774], [10.03, 4.069, 18.242], [2.724, 3.309, 22.538], [1.748, 2.977, 18.862], [5.486, 5.052, 20.774], [1.654, 4.27, 16.204], [6.808, 2.304, 15.865], [5.485, 8.554, 20.771], [10.412, 10.31, 22.586], [7.014, 8.272, 18.059], [7.97, 10.308, 22.537], [8.012, 8.558, 20.58], [5.487, 1.556, 20.768], [7.141, 5.052, 16.896], [2.721, 10.306, 22.534], [8.811, 9.383, 17.838], [0.873, 6.453, 16.844], [2.765, 1.561, 20.579], [2.38, 7.069, 14.848], [2.763, 8.56, 20.574], [0.568, 1.51, 16.626], [5.163, 10.304, 22.584], [5.161, 6.802, 22.586], [8.516, 1.544, 17.997], [5.227, 4.776, 17.843], [1.351, 10.311, 21.061], [1.53, 4.981, 18.159], [8.014, 5.057, 20.582], [10.412, 6.807, 22.587], [3.28, 0.591, 17.785], [7.969, 6.811, 22.537], [1.302, 6.904, 19.025], [6.605, 3.305, 21.062], [10.456, 1.829, 18.387], [1.354, 3.311, 21.063], [4.943, 4.364, 15.794], [3.45, 5.846, 17.659], [8.016, 1.56, 20.58], [6.736, 10.312, 18.865], [7.973, 3.308, 22.538], [6.918, 4.152, 15.042], [4.014, 8.554, 22.16], [9.264, 8.557, 22.165], [8.332, 5.104, 18.516], [6.6, 6.804, 21.062], [9.267, 5.057, 22.166], [2.72, 6.809, 22.53], [4.019, 1.554, 22.162], [1.107, 8.93, 16.81], [2.751, 7.595, 16.731], [6.602, 10.306, 21.061], [0.235, 8.56, 20.775], [4.42, 2.965, 18.26], [0.973, 9.948, 14.458], [1.635, 4.653, 13.611], [6.78, 3.612, 18.903], [9.268, 1.56, 22.166], [8.156, 7.112, 14.721], [0.237, 1.563, 20.775], [2.765, 5.054, 20.577], [1.35, 6.808, 21.058], [9.059, 5.266, 15.026], [7.231, 3.712, 13.149], [0.235, 5.058, 20.773], [6.199, 0.988, 15.255], [0.534, 10.4, 19.004], [7.926, 1.14, 12.133], [8.196, 0.126, 18.405], [6.431, 1.841, 17.876], [6.394, 6.493, 18.871], [3.101, 1.876, 15.018], [3.158, 3.763, 15.052], [0.658, 9.548, 12.962], [6.168, 0.374, 13.903], [9.736, 9.351, 12.513], [3.202, 2.028, 18.78], [7.189, 8.034, 16.15], [10.149, 7.613, 14.851], [5.626, 0.334, 16.579], [0.463, 8.798, 15.334], [2.759, 7.573, 13.37]]}, "structure_after_r2SCAN": {"cell_angstrom": [10.5, 10.5, 28.0], "elements": "O O O O O Si Si Si Si O Si Si O O O O O O O O Si Si O O Si Si O O O O Si O O Si Si O O Si O O Si Si Si Si O Si O O O O O O Si Si O O O Si O O O O O Si O O O O O Si O O Hf O Hf Hf Hf Hf O O O O O O O O O O O Hf O O O O O O O O O O O O O O Hf Hf Hf O O O O O Hf Hf Hf O O O O O Hf Hf Hf Hf Hf Hf O Hf O Hf Hf O O O O O Hf Hf O O Hf O O O Be O O Be Sc O O Sc Be O O Be O O O Be Be", "tags": "01101001111001001110010101100011110000111111101110000111000000000011100122111121112121122122212112121221121221212121121212212222112211112122211211111111111111111", "positions_angstrom": [[1.5, 6.109, 8.744], [2.31, 2.469, 12.294], [1.454, -0.008, 11.743], [9.453, 1.032, 5.417], [1.797, 8.269, 12.381], [4.208, 8.184, 6.422], [9.647, 2.476, 6.212], [8.686, 8.558, 11.721], [2.019, 9.093, 10.976], [3.511, 9.433, 10.51], [8.513, 4.118, 9.364], [3.072, 6.487, 8.61], [7.533, 4.379, 8.113], [8.145, 2.718, 10.076], [8.498, 3.562, 5.798], [2.8, 2.696, 7.736], [10.101, 4.266, 8.964], [10.374, 6.531, 10.385], [3.567, 9.415, 15.915], [9.347, 2.106, 7.775], [7.524, 4.675, 6.526], [8.919, 1.642, 10.981], [7.769, 8.031, 7.855], [2.014, 1.589, 9.873], [6.704, 9.218, 7.885], [10.253, 7.77, 9.323], [8.511, 7.121, 12.554], [3.265, 4.152, 5.651], [8.193, 6.123, 6.142], [9.105, 8.671, 5.615], [0.589, 5.251, 9.76], [3.797, 4.594, 11.836], [9.302, 0.497, 9.894], [6.686, 0.186, 12.395], [9.963, 10.041, 5.928], [0.976, 9.902, 5.409], [5.645, 8.907, 6.7], [2.952, 1.328, 8.6], [5.512, 0.455, 11.283], [1.352, 4.457, 10.918], [4.273, 6.142, 11.469], [4.506, 10.039, 17.126], [1.377, 1.562, 11.339], [2.31, 4.083, 12.14], [8.956, 8.433, 10.102], [2.338, 2.895, 6.179], [7.214, 9.192, 12.014], [3.46, 6.665, 10.165], [8.288, 5.188, 10.501], [3.351, 7.867, 7.775], [0.69, 3.065, 6.047], [9.98, 10.101, 7.55], [4.397, 5.188, 6.29], [4.873, 10.182, 10.023], [5.875, 9.153, 9.292], [9.136, 7.055, 18.377], [5.934, 4.643, 6.086], [2.359, 10.478, 6.024], [3.961, 5.355, 7.858], [3.424, 9.337, 5.602], [2.252, 0.192, 7.656], [2.692, 1.472, 5.429], [4.458, 0.77, 8.864], [8.807, 7.499, 6.748], [10.143, 7.243, 7.612], [4.354, 6.725, 5.675], [1.077, 8.697, 9.715], [10.372, 2.115, 11.54], [5.795, 6.026, 11.056], [9.003, 0.622, 8.332], [7.481, 0.161, 7.902], [4.033, 7.038, 12.748], [4.281, 5.134, 22.1], [5.431, 3.383, 22.524], [10.609, 8.55, 18.489], [2.141, 0.493, 15.8], [0.698, 5.698, 15.014], [7.286, 5.475, 12.124], [10.681, 3.393, 22.528], [6.743, 6.033, 14.117], [4.924, 8.623, 17.799], [10.206, 4.116, 18.219], [2.989, 3.391, 22.475], [1.955, 3.036, 18.811], [5.752, 5.134, 20.711], [1.821, 4.274, 16.182], [6.961, 2.313, 15.803], [5.75, 8.636, 20.708], [10.678, 10.392, 22.523], [7.167, 8.346, 17.996], [8.236, 10.39, 22.474], [8.278, 8.64, 20.517], [5.752, 1.638, 20.706], [7.319, 5.092, 16.82], [2.986, 10.388, 22.471], [8.975, 9.44, 17.748], [0.964, 6.42, 16.816], [3.03, 1.643, 20.516], [2.44, 7.123, 14.872], [3.028, 8.642, 20.511], [0.741, 1.566, 16.598], [5.428, 10.387, 22.521], [5.426, 6.885, 22.523], [8.698, 1.612, 17.918], [5.414, 4.81, 17.773], [1.616, 10.393, 20.998], [1.689, 5.021, 18.118], [8.279, 5.139, 20.519], [10.677, 6.889, 22.524], [3.428, 0.617, 17.785], [8.234, 6.893, 22.474], [1.597, 7.04, 18.919], [6.87, 3.387, 20.999], [10.624, 1.907, 18.351], [1.62, 3.393, 21.0], [5.116, 4.362, 15.745], [3.624, 5.848, 17.587], [8.281, 1.642, 20.518], [6.945, 10.406, 18.813], [8.238, 3.39, 22.476], [7.087, 4.148, 14.978], [4.279, 8.636, 22.097], [9.529, 8.64, 22.102], [8.508, 5.175, 18.442], [6.866, 6.886, 20.999], [9.532, 5.139, 22.103], [2.985, 6.892, 22.467], [4.284, 1.636, 22.099], [1.205, 8.937, 16.782], [2.849, 7.602, 16.776], [6.867, 10.388, 20.998], [0.5, 8.642, 20.712], [4.628, 2.989, 18.198], [1.088, 9.937, 14.434], [1.871, 4.668, 13.593], [6.983, 3.676, 18.842], [9.533, 1.642, 22.103], [8.298, 7.112, 14.674], [0.502, 1.645, 20.712], [3.03, 5.136, 20.514], [1.615, 6.89, 20.996], [9.201, 5.238, 14.93], [7.235, 3.743, 13.058], [0.5, 5.141, 20.71], [6.303, 1.006, 15.229], [0.697, 10.475, 18.954], [7.961, 1.161, 12.142], [8.391, 0.192, 18.305], [6.614, 1.879, 17.823], [6.614, 6.548, 18.808], [3.235, 1.85, 15.004], [3.319, 3.743, 15.047], [0.716, 9.532, 12.96], [6.194, 0.38, 13.885], [9.78, 9.365, 12.522], [3.397, 2.071, 18.726], [7.35, 8.054, 16.105], [10.285, 7.592, 14.804], [5.753, 0.368, 16.555], [0.608, 8.765, 15.307], [2.801, 7.552, 13.379]]}, "run_times": ["melt and quench of 2 cells with the learned potential PET-MAD, 64 runs (161 atoms): 1,920 to 4,810 s each on 4 vCPUs (AMD EPYC, Intel Xeon).", "r²SCAN relaxation, 128 runs (161 atoms): 111 to 1,269 s each on 16 vCPUs (AMD EPYC, Intel Xeon).", "HSE06 single point, 4 runs (161 atoms): 605 to 812 s each on 16 vCPUs (AMD EPYC, Intel Xeon)."]}